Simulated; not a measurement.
{"formula": "Cs2AgAlSb2", "space_group": "Ibam", "property": "relaxed structure and formation energy", "method": {"name": "r²SCAN+rVV10", "program": "dft"}, "notes": ["A learned potential took the relaxation's first steps, and DFT finished it. No distortion of lower symmetry was looked for, except any that an order of spins or orbitals brings, so the crystal may be unstable against one.", "The values with spin–orbit coupling rest on a further run, with no atom moved. All the others leave it out.", "The hull is built from a list of measured and predicted phases of these elements, in the same method. Most of those were relaxed by a learned potential and then loosely by DFT, which in a few left the potential's cell as it was.", "In our tests the cohesive energies of 22 transition metals missed by 0.4 eV per atom on average, and a compound carries its elements' errors in proportion.", "The formation energy is relative to bcc Cs, fcc Ag, fcc Al and rhombohedral Sb.", "Our list of phases has no other structure of this formula, so none was compared.", "With spin–orbit coupling a gap in r²SCAN+rVV10 is usually too narrow, so it needn't be nearer the real one than the gap without."], "caution": "Some of these results are doubtful; see the notes after them.", "values": {"formation_energy_eV_per_atom": -0.464, "energy_above_hull_meV_per_atom": 22, "cohesive_energy_eV_per_atom": 2.81, "band_gap_eV": 0.36, "gap_is_direct": false, "least_direct_gap_eV": 0.42, "density_g_per_cm3": 5.31, "volume_Å3_per_atom": 33.56, "magnetic_order": "none", "formation_energy_with_spin_orbit_eV_per_atom": -0.464, "band_gap_with_spin_orbit_eV": 0.24, "least_direct_gap_with_spin_orbit_eV": 0.3, "dimensions_of_bonding": 3, "is_polar": false, "nearest_neighbours_Å": {"Al–Sb": 2.74, "Ag–Sb": 2.96, "Cs–Sb": 3.72}, "neighbours": {"Cs": "5 Sb (2 at 3.72, 2 at 3.74 and 1 at 4.16 Å), 2 Ag at 3.81 Å, 2 Al at 3.97 Å and 6 Cs (2 at 4.29, 2 at 4.31 and 2 at 4.55 Å) [1 more Sb at 4.61 Å]", "Ag": "4 Sb at 2.96 Å, 2 Ag at 3.37 Å, 2 Al at 3.41 Å and 4 Cs at 3.81 Å", "Al": "4 Sb at 2.74 Å, 2 Al at 3.37 Å, 2 Ag at 3.41 Å and 4 Cs at 3.97 Å", "Sb": "2 Al at 2.74 Å, 2 Ag at 2.96 Å and 5 Cs (2 at 3.72, 2 at 3.74 and 1 at 4.16 Å) [1 more Cs at 4.61 Å]"}, "lowest_mixture_of_other_formulas": [{"formula": "Cs3Al2Sb3", "space_group": "P2_1/m", "share_of_atoms": 0.667, "formation_energy_eV_per_atom": -0.575, "structure_is_by_analogy": true}, {"formula": "CsSb", "space_group": "P2_12_12_1", "share_of_atoms": 0.167, "formation_energy_eV_per_atom": -0.621, "structure_is_from": "the Materials Project"}, {"formula": "Ag", "share_of_atoms": 0.167}], "energy_above_that_mixture_meV_per_atom": 22}, "structure": {"cell": {"a": 6.83, "b": 17.5, "c": 6.738}, "sites": [["Cs", "8j", 0.2234, 0.1747, 0], ["Ag", "4a", 0, 0, 0.25], ["Al", "4b", 0.5, 0, 0.25], ["Sb", "8j", 0.2227, 0.4124, 0]], "relaxed_in": "r²SCAN+rVV10", "before_relaxation": {"source": "a calculated one from the Alexandria database", "space_group": "Ibam", "cell": {"a": 6.935, "b": 18.053, "c": 6.843}, "sites": [["Cs", "8j", 0.2263, 0.1693, 0], ["Ag", "4a", 0, 0, 0.25], ["Al", "4b", 0.5, 0, 0.25], ["Sb", "8j", 0.2226, 0.4142, 0]]}}, "notes_on_the_results": {"notes": ["With a gap as narrow as this crystal's, r²SCAN+rVV10 can put the wrong valley lowest, as it does in Ge.", "No moments survive from a start with parallel spins.", "The band gap is indirect, from the zone-boundary point k = (0, 1, 0) to Γ. The least direct gap lies at the zone-boundary point k = (0, 1, 0). Here k is in the reciprocal axes of the conventional cell.", "Spin–orbit coupling changes the gap by at most a third, and on average narrows the direct gaps by under a third of the least one, so the bands are taken not to be inverted by it.", "In r²SCAN+rVV10, a gap as narrow as this crystal's is often half the real one, or less."], "on_the_method": {"known_error": "On compounds with a large volume per atom in our tests, it missed measured formation enthalpies by 0.06 eV per atom and volumes by 1.7% on average. Its competing phases and elements may have used any of our builds. Put on one zero, their energies agreed within 0.13 meV per atom in nine of ten, but about one magnetic run in fifty ended in another state."}}, "run_times": {"relaxation_and_ground_state": ["The learned potential PET-MAD, first guess at the structure, which DFT may not use (12 atoms): 11 s on 4 vCPUs (AMD EPYC).", "r²SCAN+rVV10 single point, 6 runs (12 atoms): from 6 s (32 k-points, light settings) to 34 s (128 k-points) on 4 vCPUs (Intel Xeon), summing to 86 s.", "r²SCAN+rVV10 relaxation (12 atoms, 48 k-points, 6 steps): 17 s on 16 vCPUs (Intel Xeon).", "r²SCAN+rVV10 single point with band energies (12 atoms, 64 k-points, bands at 59 k-points): 12 s on 16 vCPUs (Intel Xeon).", "r²SCAN+rVV10 single point with band energies (12 atoms, 64 k-points, bands at 8 k-points): 10 s on 4 vCPUs (Intel Xeon).", "r²SCAN+rVV10+SOC single point with band energies, 2 runs (12 atoms, 32 k-points): 17 s (bands at 11 k-points) and 26 s (with a search for the band edges over many further k-points) on 16 vCPUs (Intel Xeon).", "Together these used 26 vCPU-minutes."]}}